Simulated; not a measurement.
{"formula": "Na2SmBiSe4", "space_group": "P2/m", "property": "electric field gradients and quadrupole couplings", "method": {"name": "r²SCAN+rVV10", "program": "our DFT code", "known_error": "In our tests on 74 crystals, 83 quadrupole couplings of various elements lay typically 10% from the measured ones, and within 25% four times in five, though small ones can be far off."}, "notes": ["The gradients are for atoms at rest. Vzz is the tensor's principal value of largest size. A coupling is the size of eQVzz/h, for the isotope's tabulated quadrupole moment Q (Stone, IAEA, INDC(NDS)-0833, 2021, and for Bi arXiv:2503.19488). A site's number counts its element's sites in the structure's order. The gradients are calculated with harder PAW data than usual, which can change the gradients at elements other than Bi by about a tenth.", "Spin–orbit coupling is left out, which can move the gradients at and beside Bi. In our tests it moved some heavy elements' by next to nothing, and Bi's in Bi₂Se₃ by over half.", "Any hyperfine field from the 4f moments of Sm is left out.", "The remaining notes are on the crystal's structure and ground state.", "Sm is calculated as trivalent, with its 4f electrons held in the core, so their moment and levels are left out. Its PAW file is pslibrary's, regenerated with an added f projector that was set by agreement with VASP.", "Sm's empty 4f level may really lie below the conduction band, and narrow the gap.", "Without spin–orbit coupling, the gap in r²SCAN+rVV10 of a compound of Pb, Bi or Po can be far wider than the real one, as it is in PbTe and Bi₂Te₃.", "With spin–orbit coupling a gap in r²SCAN+rVV10 is usually too narrow, so it needn't be nearer the real one than the gap without.", "The ground state's values with spin–orbit coupling are our DFT code's without it, plus the changes that VASP finds in r²SCAN, since our DFT code can't add it with our PAW files that hold 4f electrons in the core."], "caution": "The crystal's structure or ground state is in some doubt; see the notes after the results.", "values": {"sites": {"Na1": {"Vzz_1e21_V_per_m2": -0.06, "asymmetry": 0.47, "isotope": "23Na", "quadrupole_coupling_size_MHz": 0.152, "highest_NQR_line_MHz": 0.079}, "Na2": {"Vzz_1e21_V_per_m2": -0.041, "asymmetry": 0.66, "isotope": "23Na", "quadrupole_coupling_size_MHz": 0.103, "highest_NQR_line_MHz": 0.055}, "Sm": {"Vzz_1e21_V_per_m2": null}, "Bi": {"Vzz_1e21_V_per_m2": 3.9, "asymmetry": 0.28, "Vzz_axis": "at 42° to its shortest bond (to Se)", "isotope": "209Bi", "quadrupole_coupling_size_MHz": 39.8, "highest_NQR_line_MHz": 6.58}, "Se1": {"Vzz_1e21_V_per_m2": 13.6, "asymmetry": 0.0}, "Se2": {"Vzz_1e21_V_per_m2": -14.0, "asymmetry": 0.04}}}, "structure": {"cell": {"a": 7.271, "b": 4.185, "c": 7.319, "beta": 109.28}, "sites": [["Na", "1a", 0, 0, 0], ["Na", "1e", 0.5, 0.5, 0], ["Sm", "1f", 0, 0.5, 0.5], ["Bi", "1g", 0.5, 0, 0.5], ["Se", "2m", 0.2448, 0, 0.7382], ["Se", "2n", 0.2513, 0.5, 0.259]], "relaxed_in": "r²SCAN+rVV10", "starting_structure": "a calculated one from the Alexandria database"}, "ground_state": {"method": "r²SCAN+rVV10", "program": "our DFT code", "energy_above_hull_meV_per_atom": 2, "magnetic_order_without_4f_moments": "none"}, "notes_on_the_results": {"notes": ["In 10²¹ V/m², Vzz comes out as +1.62 (asymmetry 0.41) at Sm. That isn't given as a value, since the 4f electrons are frozen as a round shell, which leaves out their own gradient.", "By Löwdin's projections, Bi's p orbital along the axis of Vzz holds 0.73 electrons, and the two across it 0.75 each on average. These counts move charge from anions to cations, so they compare only between sites with like neighbours, and to about 0.03 electron. In our tests an imbalance of under 0.2 electron followed the gradient poorly.", "The remaining notes are on the crystal's structure and ground state.", "The ground state's band edges weren't searched for again with spin–orbit coupling, so its gap with that may be too wide."]}, "run_times": {"this_property": ["Our DFT code, r²SCAN+rVV10 single point with electric field gradients (8 atoms, 200 k-points, 800 eV cutoff): 86 s on 4 vCPUs (Intel Xeon).", "Our DFT code, r²SCAN+rVV10 single point (8 atoms, 200 k-points): 60 s on 4 vCPUs (Intel Xeon).", "Together these used 9.7 vCPU-minutes."]}}